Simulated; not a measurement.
{"step": "AlH(CH3)2I* + Cu* → Al(CH3)2I* + CuH*", "face": "θ-CuAl₂(101)", "about": "Part of a network of reactions for the thermal atomic layer deposition of CuAl2 on itself. The slab was cut from the crystal at rev-vdW-DF2's lattice (a = 6.044, c = 4.870 Å), and is 6.3 Å thick, with its lowest 42% of atoms held and Al and Cu outermost. In rev-vdW-DF2 its surface energy is 20% above that of the lowest face that was tried, (001), at chemical potentials midway between those of the film's equilibria with its two neighbouring solids. In rev-vdW-DF2's tests of this slab with Cl, CO and an adatom, a finer k-mesh than the energies' moved an energy of adsorption by up to 0.03 eV (2.5%), a wider cell (where the site was the same) by 0.01 eV (1.1%), and more held layers by 0.11 eV (10.4%), where the percentages are of those energies' mean size. By rev-vdW-DF2's static energies this ending would take up more Al even at the film's Al-poor limit, so a lone fragment here binds to a face that would probably be partly covered. The film is taken to be this form of the crystal, though it may grow in another, or be amorphous.", "method": "Plane-wave PAW DFT in our DFT code. rev-vdW-DF2 made the structures and vibrations, from starts that learned potentials proposed, and r²SCAN+rVV10, optB88-vdW and RPBE are single points on those structures. optB88-vdW is close kin to rev-vdW-DF2, so their agreement shows little, and RPBE has no dispersion, so it binds large fragments too weakly. A star marks what is adsorbed. Each fragment is alone in its cell on a clean face, where a film that grows is crowded and rough. Energies are electronic, with no zero-point energy unless they say so. The slab is Al48Cu24, with its lowest 30 atoms held, in a cell of 1.41 nm² by 25 Å, with a dipole correction. Its k-mesh is 2×2 shifted for structures and 3×3 shifted for energies, which are extrapolated from a Gaussian smearing of 0.2 eV. Each energy had a search for lower electronic states. rev-vdW-DF2's also tested for a magnet, and the other methods have spin only where it found one. Wavenumbers are with the slab held still, so by the reduced mass the stretch of a bond to one of its atoms is too low, by up to about half where that atom is much the lighter. Reactants and products are each at their lowest found, and apart, from runs that aren't among those timed here. Atoms count as bonded within 1.22 times the sum of their covalent radii plus 0.1 Å, and hollows of different stacking aren't told apart.", "search": "The learned potential PET-MAD began 18 scans and 40 guesses with the bonds half made, and refined the lowest, which it also tried at 24 other places. Another learned potential climbed from 32 copies of the lowest tops. DFT tried 1 of the lowest paths, and a lower one may exist. Moves between sites and conformers are taken to be faster than the step. One calculator jumped between all these structures, which is the likely cause of any warning on its trajectory's energy.", "known_errors": ["Against 15 barriers of small molecules on Ru, Rh, Ir and NiAl, derived from measurements (three are those of functionals that match molecular beams, one of them RPBE), the mean absolute error was 0.41 eV (46% of the mean size) in rev-vdW-DF2, 0.50 (55%) in r²SCAN+rVV10, 0.35 (39%) in optB88-vdW and 0.16 (18%) in RPBE. On average rev-vdW-DF2 put the 7 from the gas 0.56 eV (77%) too low, the 5 splittings on the surface 0.29 eV (31%) too low and the 3 recombinations 0.28 eV (22%) too high. In rev-vdW-DF2, 29 differences between them of over 0.2 eV (0.87 on average) were 58% off, and 86% had the right sign. So rev-vdW-DF2 missed our pass mark (0.2 eV and 25%, with differences under 50% off and 85% right in sign). RPBE met it. Trends between faces are barely tested. No measured case had a halogen, a precursor or a large ligand, or was on Mo or a silicide.", "In all 26 whole reactions that were checked against tabulated enthalpies (of metal halides, carbonyls and RuO₄), all four methods put the way from the gaseous precursor to the film too far uphill, by a mean 1.6 to 1.9 eV a molecule (47% to 57% of the mean size). Their spread doesn't show this error, and how it's shared among the steps is unknown.", "A random 162 steps were searched again on PET-MAD alone, about three times as hard and from another seed. In rev-vdW-DF2 its top was over 0.1 eV lower (about 14% of a typical barrier) in 24, and that much higher in 11. Only 10 of the lower ones were converged saddles that lead to the products, and those were at most 0.5 eV lower.", "As a test of the program alone, VASP made r²SCAN+rVV10 single points on the same structures for 1099 steps of smaller fragments without spin. Its barriers differed from our DFT code's by a mean 0.004 eV (0.6% of their mean size), and by at most 0.03."], "outcome": "The top is a saddle that was converged on DFT's forces, with a negative curvature along its mode. DFT relaxations from its two sides gave the structures before and after it. Those could stop at 0.05 eV/Å, so either may be a shelf and no true minimum. The Al–H distance is already 2.08 Å in the minimum before this saddle, as such a bond is stretched in the reactant too.", "top_above_the_reactants_eV": {"rev-vdW-DF2": 0.45, "r²SCAN+rVV10": 0.49, "optB88-vdW": 0.45, "RPBE": 0.49, "range": "0.04 eV, 9% of their mean size (0.04 eV without RPBE)"}, "reaction_energy_eV": {"rev-vdW-DF2": 0.15, "r²SCAN+rVV10": 0.27, "optB88-vdW": 0.17, "RPBE": 0.2, "range": "0.12 eV, 61% of their mean size (0.12 eV without RPBE)", "signs": "agree"}, "rates": {"about": "By transition-state theory, at kT/h over the highest in free energy of the top and the two sides, with no tunnelling, diffusion or count of equivalent paths. Where two fragments meet, a constant is per site, and is to be multiplied by both coverages. The adsorbate's atoms vibrate harmonically on a rigid slab, with imaginary modes and those under 50 cm⁻¹ raised to that, which understates the entropy of what is loosely bound.", "°C": [200, 300, 400], "forward": {"rev-vdW-DF2_zero_point_change_to_the_top_eV": -0.06, "rev-vdW-DF2_prefactor_over_the_top_at_300_°C_per_s": "1.1e+13", "log10_rate_constant_per_s": {"rev-vdW-DF2": [8.8, 9.6, 10.2], "r²SCAN+rVV10": [8.4, 9.2, 9.8], "optB88-vdW": [8.8, 9.6, 10.2], "RPBE": [8.4, 9.3, 9.9], "range": [0.4, 0.4, 0.4], "range_without_RPBE": [0.4, 0.4, 0.4]}}, "backward": {"rev-vdW-DF2_zero_point_change_to_the_top_eV": -0.07, "rev-vdW-DF2_prefactor_over_the_top_at_300_°C_per_s": "1.5e+13", "log10_rate_constant_per_s": {"rev-vdW-DF2": [10.7, 11.2, 11.5], "r²SCAN+rVV10": [11.4, 11.8, 12.0], "optB88-vdW": [10.8, 11.3, 11.6], "RPBE": [10.7, 11.2, 11.5], "range": [0.7, 0.6, 0.5], "range_without_RPBE": [0.7, 0.6, 0.5]}}}, "in_rev-vdW-DF2": {"apart": {"AlH(CH3)2I*": "Al to 1 Al and 1 Cu; H to 1 Al and 1 Cu; I to 1 Al and 1 Cu", "Cu*": "Cu to 5 Al and 1 Cu", "Al(CH3)2I*": "Al to 1 Al and 1 Cu; I to 1 Al and 1 Cu", "CuH*": "Cu to 5 Al and 1 Cu; H to 1 Al"}, "along_the_path": {"before": {"eV_against_the_top_on_the_structures_mesh": -0.41, "parting_Al1–H10_Å": 2.08, "forming_H10–Cu12_Å": 3.42, "bonded": "Al to 1 Al and 1 Cu; H to 1 Al and 1 Cu; I to 1 Al and 1 Cu; Cu to 5 Al and 1 Cu"}, "top": {"eV_against_the_top_on_the_structures_mesh": 0.0, "parting_Al1–H10_Å": 2.55, "forming_H10–Cu12_Å": 2.0, "bonded": "Al to 1 Al and 1 Cu; H to 1 Al; I to 1 Al and 1 Cu; Cu to 5 Al and 1 Cu"}, "after": {"eV_against_the_top_on_the_structures_mesh": -0.48, "parting_Al1–H10_Å": 3.13, "forming_H10–Cu12_Å": 1.61, "bonded": "Al to 1 Al and 1 Cu; H to 1 Al; I to 1 Al and 1 Cu; Cu to 5 Al and 1 Cu"}}, "at_the_top": {"bonds_to_the_slab_Å": {"Al1–Cu(s)": [2.54], "Al1–Al(s)": [2.91], "H10–Al(s)": [1.76], "I11–Al(s)": [2.74], "I11–Cu(s)": [2.89], "Cu12–Al(s)": [2.42, 2.5, 2.6, 2.62, 2.68], "Cu12–Cu(s)": [2.56]}, "own_bonds_Å": {"Al1–C2": 1.97, "Al1–C6": 1.97, "Al1–I11": 2.98}, "bader_charge_e": -1.38, "bader_charges_e": {"Al1": 2.04, "C2": -0.71, "C6": -0.72, "I11": -0.62, "Cu12": -0.76}, "work_function_eV": {"clean": 4.6, "with_it": 4.49}, "d_band_centre_of_the_bonded_atoms_when_clean_eV": -3.3, "largest_move_of_a_slab_atom_Å": 0.23, "wavenumbers_cm-1": "612i 22 39 44 80 94 96 105 111 118 121 125 131 151 155 207 478 545 589 612 656 672 704 1168 1174 1199 1388 1390 1392 1398 2917 2920 2992 2996 2999 3001", "structure_Å": "Al1 0.00 0.00 2.19; C2 -1.68 -0.57 3.05; H3 -2.13 -1.44 2.55; H4 -2.42 0.25 3.03; H5 -1.50 -0.84 4.10; C6 1.38 1.11 3.05; H7 1.08 2.17 3.07; H8 1.54 0.77 4.09; H9 2.35 1.05 2.53; H10 -0.87 2.04 0.94; I11 1.47 -2.59 2.25; Cu12 -0.07 3.74 0.27; Cu(s) -0.58 0.43 -0.24; Al(s) 0.94 -1.42 -0.17; Al(s) -2.20 2.48 -0.13; Cu(s) 2.42 -3.63 -0.28; Al(s) 0.36 4.36 -2.03; Al(s) -1.70 5.69 -0.60; Al(s) 1.46 1.92 -0.82; Cu(s) 2.40 4.19 -0.23; Al(s) 0.94 6.14 0.11"}}, "notes": ["Past the top further bonds part, to give Al(CH3)2* + CuH* + I*, so the path doesn't end at the equation's products, and any backward rate follows only from detailed balance."], "doubts": ["Some of these results are doubtful; see the notes after them."], "notes_on_the_results": {"doubts": ["AlH(CH3)2I* is 0.22 eV higher in rev-vdW-DF2 in the lowest pose found with no bond past the usual limit."]}, "run_times": ["a search for a fragment's poses with the learned potential PET-MAD (83 atoms): 919 s on 16 vCPUs (Intel Xeon).", "a search for a step's saddles with the learned potential PET-MAD (84 atoms): 1,477 s on 16 vCPUs (AMD EPYC).", "rev-vdW-DF2 search for a saddle and its ends in our DFT code, with the learned potential PET-MAD choosing the steps, 2 runs (84 atoms): 294 to 351 s each on 16 vCPUs (AMD EPYC, Intel Xeon).", "rev-vdW-DF2 relaxation of a slab in our DFT code (72 atoms): 53 s on 16 vCPUs (Intel Xeon).", "rev-vdW-DF2 single point on a slab in our DFT code, with a search for lower electronic states, 3 runs (72 to 84 atoms): 18 to 877 s each on 16 vCPUs (AMD EPYC, Intel Xeon).", "r²SCAN+rVV10 single point on a slab in our DFT code, with a search for lower electronic states, 2 runs (72 to 84 atoms): 156 to 322 s each on 16 vCPUs (AMD EPYC, Intel Xeon).", "optB88-vdW single point on a slab in our DFT code, with a search for lower electronic states, 2 runs (72 to 84 atoms): 32 to 172 s each on 16 vCPUs (Intel Xeon).", "RPBE single point on a slab in our DFT code, with a search for lower electronic states, 2 runs (72 to 84 atoms): 27 to 80 s each on 16 vCPUs (AMD EPYC, Intel Xeon).", "searches for saddles and their ends with a learned potential, and not DFT (84 atoms): 38 s on one shared H100.", "rev-vdW-DF2 force constants of an adsorbate by finite differences in our DFT code, 2 runs (84 atoms): 675 to 753 s each on 16 vCPUs (Intel Xeon)."]}